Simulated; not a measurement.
{"formula": "FeCo4", "space_group": "I4/mmm", "property": "Bader charges", "method": {"name": "r²SCAN, with Bader's analysis of the density", "program": "our DFT code", "known_error": "In our tests on over 100 crystals, our DFT code's and VASP's mean charges of an element differed by 0.01 e in the median, and by about 0.3 e at most, in perchlorates, where our DFT code's match a calculation with all the electrons."}, "notes": ["Sites are numbered by element in the order of the structure's list, and are given only where an element's atoms differ by 0.05 e or more.", "A Bader charge is not an oxidation state: in a salt it's usually smaller, and in an alloy it also counts how the atoms share the space.", "Our own script averages the atoms' charges, and gives any maximum of the density on a bond between two like atoms of a non-metal or metalloid to those atoms.", "Electrons between the atoms, as in an electride, count as an atom's unless the density has a maximum there.", "The remaining notes are on the crystal's structure and ground state.", "r²SCAN puts the magnetic metals Cr, Fe and Co too low in energy beside many of their compounds, so one that has been made can seem unstable, most of all where that element is among its competing phases.", "r²SCAN can give a metal moments that are too large, or that the real one lacks, and can choose the wrong order."], "values": {"mean_charges_e": {"Fe": 0.26, "Co": -0.07}, "charges_of_unlike_sites_e": {"Co1": 0.0, "Co2": -0.13}, "mean_basin_volumes_Å3": {"Fe": 10.8, "Co": 11.3}}, "structure": {"cell": {"a": 2.811, "c": 14.125}, "sites": [["Fe", "2a", 0, 0, 0], ["Co", "4e", 0, 0, 0.202], ["Co", "4e", 0, 0, 0.3995]], "relaxed_in": "r²SCAN", "starting_structure": "a calculated one from the Alexandria database"}, "ground_state": {"method": "r²SCAN", "program": "our DFT code", "energy_above_hull_meV_per_atom": 4, "magnetic_order": "ferromagnetic"}, "run_times": {"this_property": ["Our DFT code, r²SCAN single point with Bader charges (5 atoms, 1,600 k-points, spin-polarised): 57 s on 4 vCPUs (AMD EPYC)."]}}